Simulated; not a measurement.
{"formula": "Ba2TcO4", "space_group": "I4/mmm", "property": "relaxed structure and formation energy", "method": {"name": "r²SCAN", "program": "our DFT code", "known_error": "On oxides and halides in our tests, it missed measured formation enthalpies by 0.07 eV per atom and volumes by 1% on average. Its competing phases and elements may have used any of our builds. Put on one zero, their energies agreed within 0.13 meV per atom in nine of ten, but about one magnetic run in fifty ended in another state."}, "notes": ["A learned potential took the relaxation's first steps, and DFT finished it. No distortion of lower symmetry was looked for, except any that an order of spins or orbitals brings, so the crystal may be unstable against one.", "The hull is built from a list of measured and predicted phases of these elements, in the same method. Most of those were relaxed by a learned potential and then loosely by DFT, which in a few left the potential's cell as it was.", "In our tests the cohesive energies of 22 transition metals missed by 0.4 eV per atom on average, and a compound carries its elements' errors in proportion.", "The density takes Tc's mass number as 98.", "A label such as O1 counts that element's sites, in the structure's order.", "The formation energy is relative to bcc Ba, hcp Tc and O₂ molecules.", "Our list of phases has no other structure of this formula, so none was compared.", "Technetium has no stable isotope, so this crystal is radioactive.", "Its gap is called direct or indirect in the zone of the magnetic cell, which is twice as large as the crystal's primitive cell and folds its bands.", "r²SCAN can choose the wrong magnetic order, or give one to a crystal that really has none."], "caution": "Some of these results are doubtful; see the notes after them.", "structure": {"cell": {"a": 4.025, "c": 13.412}, "sites": [["Ba", "4e", 0, 0, 0.3543], ["Tc", "2a", 0, 0, 0], ["O", "4c", 0, 0.5, 0], ["O", "4e", 0, 0, 0.1531]], "relaxed_in": "r²SCAN", "before_relaxation": {"source": "a calculated one from the Open Quantum Materials Database", "space_group": "I4/mmm", "cell": {"a": 3.973, "c": 13.636}, "sites": [["Ba", "4e", 0, 0, 0.3521], ["Tc", "2a", 0, 0, 0], ["O", "4c", 0, 0.5, 0], ["O", "4e", 0, 0, 0.1556]]}}, "values": {"formation_energy_eV_per_atom": -2.573, "energy_above_hull_meV_per_atom": 0, "cohesive_energy_eV_per_atom": 5.67, "band_gap_eV": 1.63, "gap_is_direct": false, "least_direct_gap_eV": 1.8, "density_g_per_cm3": 6.67, "volume_Å3_per_atom": 15.52, "magnetic_order": "antiferromagnetic", "kind_of_order_is_decided_in_this_method": true, "net_moment_μB_per_formula_unit": 0.0, "dimensions_of_bonding": 3, "is_polar": false, "nearest_neighbours_Å": {"Tc–O": 2.01, "Ba–O": 2.7}, "neighbours": {"Ba": "9 O (1 at 2.70, 4 at 2.81 and 4 at 2.85 Å)", "Tc": "6 O (4 at 2.01 and 2 at 2.05 Å) [TcO₆ octahedron]", "O1": "2 Tc at 2.01 Å (180° apart) and 4 Ba at 2.81 Å", "O2": "1 Tc at 2.05 Å and 5 Ba (1 at 2.70 and 4 at 2.85 Å)"}, "shortest_distances_of_other_pairs_Å": {"Ba–Tc": 3.45, "Ba–Ba": 3.91}, "lowest_mixture_of_other_formulas": [{"formula": "Ba3Tc2O7", "space_group": "I4/mmm", "share_of_atoms": 0.857, "formation_energy_eV_per_atom": -2.512, "structure_is_from": "Alexandria"}, {"formula": "BaO", "space_group": "Fm-3m", "share_of_atoms": 0.143, "formation_energy_eV_per_atom": -2.759, "structure_is_from": "the Materials Project"}], "energy_above_that_mixture_meV_per_atom": -25}, "repeats": [{"of": "relaxation and ground state", "report": ["VASP relaxed Ba₂TcO₄ again in r²SCAN, from our DFT code's structure but with its own starting spins, with VASP's own PAW files and energies of the elements. Our DFT code's values are in brackets.", "It has space group I4/mmm, with a = 4.025 Å (4.025 Å), c = 13.415 Å (13.412 Å).", "Formation energy: −2.582 eV per atom (−2.573).", "Volume: 15.52 Å³ per atom (15.52).", "Gap: 1.63 eV (1.63).", "Net moment: 0.00 μB per formula unit (0.00).", "Largest site moment: 1.54 μB (1.54).", "Magnetism: antiferromagnetic, with no net moment. Spins are opposed in all of the Tc–Tc pairs at 4.02 Å and in none at 5.69 Å. The spins form alternating (110) layers, 2.8 Å apart. The pairs that O bridges at over 140° are Tc–O–Tc at 4.02 Å (180°), all opposed. The moments within atomic spheres, whose radii are about 0.4 of each atom's shortest bond and so grow with it, are Tc ±1.54, O2 ±0.07 μB.", "This is the lowest state found from five collinear starts. On the structure relaxed from parallel spins, rougher runs with fewer k-points give the states these energies in meV per Tc, by the share of Tc–Tc pairs that are opposed: this order (all at 4.06 Å and half at 7.25 Å), −256; half at 4.06 Å and half at 7.25 Å, −135; parallel, 0; none at 4.06 Å and all at 7.25 Å, +0.1. With each relaxed and with the full k-points, this state lies 270 meV per Tc below parallel spins. The list leaves out the state without moments, which lies at +603. In the list, the states at 0 and +0.1 are metals."], "run_times": {"this_calculation": ["The learned potential PET-OMat, finite-difference Hessian to precondition DFT's relaxation, 2 runs: 8 s (7 atoms) and 8 s (14 atoms) on 4 vCPUs (AMD EPYC)."]}}], "notes_on_the_results": {"notes": ["Through its 9 O, Ba shares faces with 5 Ba and 4 Tc, edges with 4 Ba, and corners with 8 Ba and 1 Tc. Through its 6 O, Tc shares faces with 8 Ba, and corners with 2 Ba and 4 Tc (Tc–O–Tc 180°).", "The relaxed crystal is itself among the listed phases, one built by analogy.", "Without a U, the gap in r²SCAN of a compound with moments on an open d shell can be several times too narrow."]}, "run_times": {"relaxation_and_ground_state": ["The learned potential PET-MAD, first guess at the structure, which DFT may not use (7 atoms): 11 s on 4 vCPUs (Intel Xeon).", "Our DFT code, r²SCAN single point, 8 runs: from 7 s (7 atoms, 243 k-points, light settings) to 19 s (7 atoms, 800 k-points, spin-polarised) on 4 vCPUs, summing to 91 s.", "Our DFT code, r²SCAN single point, 2 runs (14 atoms, spin-polarised): 8 s (144 k-points, light settings) and 9 s (200 k-points) on 16 vCPUs (AMD EPYC).", "Our DFT code, r²SCAN relaxation, 2 runs (spin-polarised, 6 steps): 7 s (7 atoms, 400 k-points) and 9 s (14 atoms, 48 k-points) on 16 vCPUs (AMD EPYC).", "Our DFT code, r²SCAN single point with band energies, 2 runs (14 atoms, 200 k-points, spin-polarised): 8 s (bands at 14 k-points) and 14 s (bands at 59 k-points) on 16 vCPUs (AMD EPYC).", "Together these used 21 vCPU-minutes."]}}